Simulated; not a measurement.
{"formula": "TaPd2Zn", "space_group": "P4/mmm", "property": "electric field gradients and quadrupole couplings", "method": {"name": "r²SCAN", "program": "our DFT code", "known_error": "In our tests on 74 crystals, 83 quadrupole couplings of various elements lay typically 10% from the measured ones, and within 25% four times in five, though small ones can be far off."}, "notes": ["The gradients are for atoms at rest. Vzz is the tensor's principal value of largest size. A coupling is the size of eQVzz/h, for the isotope's tabulated quadrupole moment Q (Stone, IAEA, INDC(NDS)-0833, 2021).", "Spin–orbit coupling is left out, which can move the gradients at and beside Ta. In our tests it moved some heavy elements' by next to nothing, and Bi's in Bi₂Se₃ by over half.", "The gradient at Pd is what is left of large parts that cancel. In our repeats of gradients over 0.3 × 10²¹ V/m² that passed our other checks, our DFT code's and VASP's sizes differed by over a quarter at 3 of 36 sites of Pd and 12 of 55 of Pt."], "caution": "Some of these results are doubtful; see the notes after them.", "values": {"sites": {"Ta": {"Vzz_1e21_V_per_m2": -1.28, "asymmetry": 0.0, "isotope": "181Ta", "quadrupole_coupling_size_MHz": 98.1, "highest_NQR_line_MHz": 21.0}, "Pd": {"Vzz_1e21_V_per_m2": 0.21, "asymmetry": 0.0, "isotope": "105Pd", "quadrupole_coupling_size_MHz": 3.31, "highest_NQR_line_MHz": 0.994}, "Zn": {"Vzz_1e21_V_per_m2": -0.17, "asymmetry": 0.0, "Vzz_axis": "along c", "isotope": "67Zn", "quadrupole_coupling_size_MHz": 0.488, "highest_NQR_line_MHz": 0.146}}}, "structure": {"cell": {"a": 2.841, "c": 7.421}, "sites": [["Ta", "1a", 0, 0, 0], ["Pd", "2h", 0.5, 0.5, 0.2672], ["Zn", "1b", 0, 0, 0.5]], "relaxed_in": "r²SCAN", "starting_structure": "a calculated one from the Alexandria database"}, "ground_state": {"method": "r²SCAN", "program": "our DFT code", "energy_above_hull_meV_per_atom": 34, "magnetic_order": "none"}, "notes_on_the_results": {"notes": ["At Ta and Pd, a coarser mesh of k-points may change the gradient by up to a quarter, or by 0.04 × 10²¹ V/m² where it is small."]}, "run_times": {"this_property": ["Our DFT code, r²SCAN single point with electric field gradients (4 atoms, 16,820 k-points): 29 s on 16 vCPUs (AMD EPYC).", "Our DFT code, r²SCAN single point with electric field gradients (4 atoms, 6,400 k-points): 25 s on 4 vCPUs (AMD EPYC).", "Together these used 9.4 vCPU-minutes."]}}